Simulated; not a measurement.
{"formula": "SmAlO3", "space_group": "Pnma", "property": "the elastic constants, and the bulk, shear and Young's moduli", "method": {"name": "small strains, starting from the crystal as relaxed in RPBE", "program": "our DFT code", "run_in": "RPBE", "as_run": ["Our DFT code strained the relaxed crystal, in RPBE."], "in_general": "The cell is strained slightly along each independent direction, its atoms are relaxed, and the elastic constants are read from the stresses, in the ground state's own method and magnetic order. The moduli are Hill's means for a dense polycrystal at 0 K. They say how a perfect crystal gives at first, and nothing of when it yields or breaks. Our DFT code, VASP or ABINIT gives the forces and stresses, and our own scripts fit the constants to them. Outside our DFT code they also relax the atoms, and they correct VASP's stress for its cutoff.", "caveats": ["Our PAW files hold the 4f electrons of Sm in the core, as those of a trivalent ion, so its 4f moments and levels are left out unless a method treats that shell by name."]}, "notes": ["Our DFT code strained the relaxed crystal, in RPBE."], "values": {"bulk_modulus_in_GPa": 168, "shear_modulus_in_GPa": 104, "Young's_modulus_in_GPa": 258}, "structure": {"cell": {"a": 5.418, "b": 7.608, "c": 5.356}, "sites": [["Sm", "4c", 0.039, 0.25, 0.4904], ["Al", "4a", 0, 0, 0], ["O", "4c", 0.4846, 0.25, 0.5739], ["O", "8d", 0.2166, 0.5396, 0.7176]], "relaxed_in": "RPBE", "starting_structure": "a measured one from the Crystallography Open Database"}, "notes_on_the_results": {"notes": ["Elastic constants in GPa (atoms relaxed under strains of about 1%, x along a and y in the plane of a and b): C₁₁ = 253, C₁₂ = 104, C₁₃ = 95.8, C₂₂ = 281, C₂₃ = 126, C₃₃ = 341, C₄₄ = 127, C₅₅ = 83.9, C₆₆ = 138.", "A polycrystal, by Hill's mean: bulk modulus 168 GPa, shear modulus 104 GPa, Young's modulus 258 GPa, Poisson's ratio 0.24."]}, "run_times": {"this_calculation": ["Our DFT code, RPBE relaxation in a fixed cell for the elastic constants, 7 runs (20 atoms, 90 k-points): from 3 s (1 step) to 32 s (5 steps) on 16 vCPUs (AMD EPYC), summing to 97 s."]}}